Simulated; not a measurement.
{"formula": "Sr2MgF6", "space_group": "P2_1/c", "property": "band gap under pressure", "method": {"name": "r²SCAN, from cells of slightly less and more volume with the shape and atoms relaxed, at 0 K", "program": "dft", "known_error": "In our tests of r²SCAN on nine mostly stiff crystals without moments, the gap's dE/d ln V was on average 1.0 eV from the measured one and its dE/dP 7 meV per GPa, though a soft crystal's error per GPa can be many times that."}, "notes": ["The remaining notes are on the crystal's structure and ground state.", "The gap of a halide in r²SCAN is typically 25 to 35% too narrow, by our tests."], "structure": {"cell": {"a": 5.434, "b": 6.415, "c": 9.017, "beta": 122.34}, "sites": [["Sr", "4e", 0.2793, 0.0984, 0.7418], ["Mg", "2a", 0, 0, 0], ["F", "4e", 0.1196, 0.047, 0.2421], ["F", "4e", 0.2014, 0.7222, 0.0639], ["F", "4e", 0.3528, 0.1457, 0.0494]], "relaxed_in": "r²SCAN", "starting_structure": "a calculated one from the Alexandria database"}, "values": {"gap_slope_with_pressure_meV_per_GPa": 148, "gap_slope_with_log_volume_eV": -5.98, "least_direct_gap_slope_with_log_volume_eV": -6.17, "hydrostatic_bulk_modulus_GPa": 40.3}, "ground_state": {"method": "r²SCAN", "program": "dft", "energy_above_hull_meV_per_atom": 65, "band_gap_eV": 7.94, "magnetic_order": "none"}, "notes_on_the_results": {"notes": ["With 2% less and more volume (steps of 0.02 in ln V), and the shape and atoms relaxed, the pressure changes by +0.83 and −0.79 GPa, which is a bulk modulus of 40.3 GPa. Each 1% of volume changes a by 0.66%, b by 0.02% and c by 0.46%, and the angles too.", "The r²SCAN gap changes by +120 meV when squeezed and by −119 meV when stretched, so dE/d ln V is −5.98 eV and dE/dP is 148.4 meV per GPa.", "The least direct gap changes by +124 meV when squeezed and by −123 meV when stretched, so its dE/d ln V is −6.17 eV and its dE/dP is 153.1 meV per GPa."]}, "run_times": {"this_property": ["r²SCAN relaxation in a fixed cell, 9 runs (18 atoms, 144 k-points): from 11 s to 21 s (both of those: 2 steps) on 16 vCPUs (AMD EPYC), summing to 2.5 min.", "r²SCAN single point with band energies, 3 runs (18 atoms, 36 k-points, bands at 61 k-points): 8 to 10 s each on 16 vCPUs (AMD EPYC), summing to 27 s.", "Together these used 46 vCPU-minutes."]}}